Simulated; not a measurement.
{"formula": "Cs3Ce2SnS6", "space_group": "C2/m", "property": "electric field gradients and quadrupole couplings", "method": {"name": "r²SCAN+rVV10", "program": "dft", "known_error": "In our tests on 74 crystals, none a known magnet or with a U, 83 quadrupole couplings lay typically 10% from the measured ones, but small ones can be far off, and in four salts with nearly degenerate d orbitals Fe's Mössbauer splittings were mostly 1.6 to 3 times too large."}, "notes": ["The gradients are for atoms at rest. Vzz is the tensor's principal value of largest size. A coupling is the size of eQVzz/h, for the isotope's tabulated quadrupole moment Q (Stone, IAEA, INDC(NDS)-0833, 2021). A site's number counts its element's sites in the structure's order.", "Spin–orbit coupling is left out, which can move the gradients at and beside Ce and Sn. In our tests it moved some heavy elements' by next to nothing, and Bi's in Bi₂Se₃ by over half.", "The gradients are those of the magnetic state, whose order, uneven filling of the orbitals or slight distortion can give a site a gradient or an asymmetry that the structure's symmetry forbids. Where it makes a site's atoms differ, the largest is given. An NQR line leaves out the hyperfine field of that order, which would split it.", "The remaining notes are on the crystal's structure and ground state.", "r²SCAN leaves the 4f electron of trivalent Ce at the Fermi level, which can make an insulator a metal. A partly filled 4f shell has several states in r²SCAN, and a calculation can end in one that is up to 0.1 eV per atom above the lowest.", "r²SCAN+rVV10 can give a metal moments that are too large, or that the real one lacks, and can choose the wrong order."], "caution": "Some of these results are doubtful; see the notes after them.", "structure": {"cell": {"a": 7.308, "b": 12.643, "c": 8.303, "beta": 106.94}, "sites": [["Cs", "2a", 0, 0, 0], ["Cs", "4g", 0, 0.3403, 0], ["Ce", "4h", 0, 0.1672, 0.5], ["Sn", "2d", 0, 0.5, 0.5], ["S", "4i", 0.2143, 0, 0.683], ["S", "8j", 0.2358, 0.3264, 0.6867]], "relaxed_in": "r²SCAN+rVV10", "starting_structure": "a calculated one from the Alexandria database"}, "values": {"sites": {"Cs1": {"Vzz_1e21_V_per_m2": -15.3, "asymmetry": 0.11, "isotope": "133Cs", "quadrupole_coupling_size_MHz": 1.27, "highest_NQR_line_MHz": 0.271}, "Cs2": {"Vzz_1e21_V_per_m2": -15.0, "asymmetry": 0.05, "isotope": "133Cs", "quadrupole_coupling_size_MHz": 1.24, "highest_NQR_line_MHz": 0.267}, "Ce": {"Vzz_1e21_V_per_m2": null}, "Sn": {"Vzz_1e21_V_per_m2": -0.63, "asymmetry": 0.24}, "S1": {"Vzz_1e21_V_per_m2": 3.83, "asymmetry": 0.0, "Vzz_axis": "towards a neighbouring Sn", "isotope": "33S", "quadrupole_coupling_size_MHz": 6.42, "highest_NQR_line_MHz": 3.21}, "S2": {"Vzz_1e21_V_per_m2": 3.8, "asymmetry": 0.05, "Vzz_axis": "towards a neighbouring Sn", "isotope": "33S", "quadrupole_coupling_size_MHz": 6.38, "highest_NQR_line_MHz": 3.19}}}, "ground_state": {"method": "r²SCAN+rVV10", "program": "dft", "energy_above_hull_meV_per_atom": 41, "magnetic_order": "antiferromagnetic", "kind_of_order_is_decided_in_this_method": false}, "notes_on_the_results": {"notes": ["In 10²¹ V/m², Vzz comes out as +5.92 (asymmetry 0.01) at Ce. That isn't given as a value, since the f shell may be partly filled, and this calculation can't be relied on for which of its orbitals are filled.", "By Löwdin's projections, S1's p orbital along the axis of Vzz holds 1.52 electrons, and the two across it 1.58 each on average; S2's p orbital along the axis of Vzz holds 1.52 electrons, and the two across it 1.58 each on average. These counts move charge from anions to cations, so they compare only between sites with like neighbours, and to about 0.03 electron. In our tests an imbalance of under 0.2 electron followed the gradient poorly.", "At Cs1, Cs2 and Sn, a coarser mesh of k-points may change the gradient by up to a quarter, or by 0.04 × 10²¹ V/m² where it is small.", "The remaining notes are on the crystal's structure and ground state.", "The magnetic order is undecided, since the states that were compared may fill their orbitals differently.", "The ground state's Fermi level lies less than 0.1 eV above a gap of about 0.3 eV, with 2 electrons between them for every 24 atoms, and less than 0.1 eV below a gap of about 0.6 eV, with 2 holes between them for every 24 atoms."]}, "run_times": {"this_property": ["r²SCAN+rVV10 single point with electric field gradients, 2 runs (24 atoms, spin-polarised): 2.0 min (144 k-points) and 5.5 min (280 k-points) on 16 vCPUs.", "r²SCAN+rVV10 single point (24 atoms, 144 k-points, spin-polarised): 4.4 min on 16 vCPUs (Intel Xeon).", "Together these used 3.2 vCPU-hours."]}}